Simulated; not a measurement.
{"formula": "BaMg2Pd3", "space_group": "P6/mmm", "property": "optical response and colour of a metal", "method": {"name": "r²SCAN", "program": "dft", "known_error": "In our tests on 21 metals, its reflectance near 633 nm missed the measured one by 4 percentage points in the median, but by 19 to 28 in copper, TiN and AuAl₂, and in an earlier test by 38 in VN."}, "notes": ["The spectrum is that of independent particles, without local fields or spin–orbit coupling. The free electrons' damping isn't calculated, but taken as 0.1 eV. The transitions between bands are smeared by 0.1 eV, and their lifetimes, which would smooth peaks and dips, are left out.", "A reflectance is a flat surface's at normal incidence, and the colour is that of its mirror reflection in daylight. They and ε are means over polarisations. The film is free-standing and has that mean ε, and the sunlight is AM1.5G. The sphere is far smaller than the wavelength, and a value for a range is a mean over photon energy.", "The lowest plasmon is taken as the first energy at which ε₁ rises through zero with an ε₂ under 2, or under 5 if that zero is sharp. The strongest peak of energy loss can lie far higher."], "structure": {"cell": {"a": 5.901, "c": 4.127}, "sites": [["Ba", "1a", 0, 0, 0], ["Mg", "2c", "1/3", "2/3", 0], ["Pd", "3g", 0.5, 0, 0.5]], "relaxed_in": "r²SCAN", "starting_structure": "a calculated one from the Alexandria database"}, "values": {"unscreened_plasma_energy_of_free_electrons_eV": 4.68, "least_unscreened_plasma_energy_over_polarisations_eV": 3.61, "polarisation_of_plasmon_and_onset": "along c", "lowest_plasmon_eV": 7.19, "interband_onset_eV": null, "reflectance_percent": {"450 nm": 54, "550 nm": 55, "633 nm": 62, "650 nm": 64}, "permittivity_at_633_nm": {"ε1": -6.9, "ε2": 15}, "interband_ε2": {"0.5 eV": 48, "0.75 eV": 27, "1 eV": 16, "1.25 eV": 20, "1.5 eV": 22, "2 eV": 14, "3 eV": 7.6, "5 eV": 4.6}, "plasmonic_quality_−ε1/ε2_at_633_nm": 0.47, "colour_CIELAB": {"L*": 79, "a*": 4, "b*": 2, "C*": 4}, "sunlight_absorbed_by_an_opaque_piece_percent": 37, "daylight_through_a_10_nm_film_percent": 32, "width_of_hyperbolic_range_eV": 0.0, "absorption_of_a_small_sphere_in_water_um2_per_um3": {"400 to 700 nm": 26, "700 to 1350 nm": 4.3}, "mean_interband_ε2_from_800_to_2500_nm": 25}, "ground_state": {"method": "r²SCAN", "program": "dft", "energy_above_hull_meV_per_atom": 86, "magnetic_order": "none"}, "notes_on_the_results": {"notes": ["The free electrons' plasma energy is 4.68 eV (3.6 across c and 6.3 along c). The plasmon is given for light polarised along c, where the crystal conducts best. That polarisation's ε₁ first rises through zero at 2.46 eV, but with an ε₂ of 7.3 that is too damped to count as a plasmon. The lowest zero that is sharp, or has little loss, is the plasmon at 7.19 eV. By axis, the lowest plasmons are: 7.01 eV (a zero at 0.88 eV is too damped) across c and 7.19 eV (a zero at 2.46 eV is too damped) along c.", "Up to 8 eV, the mean ε₂ of the transitions between bands has a local peak of 22 at 1.5 eV. For light polarised along c, the ε₂ of the transitions between bands is already over 1 at 0.3 eV, the lowest energy that is looked at, so no onset is given. A clear window, in which it stays under 1 just above the plasmon, is looked for only where the plasmon lies under 5 eV.", "The absorption of a small sphere of it in water has no strong, clear peak between 0.5 and 5 eV, but rises to 99 μm² per μm³ by 5 eV. The sphere's plasmon needs ε₁ near −3.5 and a small ε₂.", "From 0.88 eV to 1.58 eV, ε₁ is negative for one polarisation and positive for another, and that is the widest of several such stretches. But to count as hyperbolic it has to be larger in size than ε₂ in both, and no such range is 0.05 eV wide. Within that stretch it comes nearest at 1.08 eV, where ε is 10 + 23i across c and −42 + 11i along c."]}, "run_times": {"this_property": ["r²SCAN single point with independent-particle optics (6 atoms, 704 k-points, 100 bands, k·p interpolation between the k-points): 56 s on 4 vCPUs (AMD EPYC)."]}}